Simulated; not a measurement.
{"formula": "C8H24FeGe4N2S10", "space_group": "I-4", "property": "surface energy and band edges", "of": {"face": "(0 0 1)", "terminations": ["S (out of C2S), with 2 S at 0.19 Å and 4 H at 1.14 Å beneath it as cut", "4 H, with 2 C (out of C2S) at 0.62 Å and 2 H at 1.25 Å beneath it as cut"]}, "method": {"name": "r²SCAN+rVV10 on a slab", "program": "dft"}, "notes": ["The cut isn't flat, but goes round some atoms.", "The cut breaks 2.3 Fe–S (2.31 Å) bonds per nm², for the two new faces together.", "The slab's two sides differ, so its energy and stress are their means, and any pair of numbers is in the order of the terminations.", "The slab is bare and stoichiometric. A learned potential (PET-OMat) chose its cut.", "The remaining notes are on the crystal's structure and ground state.", "Without a U, the gap in r²SCAN+rVV10 of a compound with moments on an open d shell can be several times too narrow.", "r²SCAN+rVV10 can choose the wrong magnetic order, or give one to a crystal that really has none."], "caution": "Some of these results are doubtful; see the notes after them.", "values": {"mean_surface_energy_J_per_m2": null, "ionisation_energy_eV": null, "electron_affinity_eV": null}, "structure": {"cell": {"a": 9.368, "c": 14.181}, "sites": [["N", "2a", 0, 0, 0], ["N", "2c", 0, 0.5, 0.25], ["H", "8g", -0.0265, 0.151, 0.1058], ["H", "8g", 0.0702, 0.8539, 0.8966], ["H", "8g", 0.0628, 0.6414, 0.1445], ["H", "8g", 0.1014, 0.6244, 0.3536], ["H", "8g", 0.0501, 0.283, 0.2343], ["H", "8g", 0.2003, 0.9001, 0.9838], ["Fe", "2b", 0, 0, 0.5], ["Ge", "8g", 0.0684, 0.6797, 0.6603], ["C", "8g", 0.0306, 0.3748, 0.1889], ["C", "8g", 0.06, 0.1146, 0.0609], ["S", "4f", 0, 0.5, 0.5653], ["S", "8g", 0.1152, 0.2461, 0.7479], ["S", "8g", 0.146, 0.1592, 0.421]], "relaxed_in": "r²SCAN+rVV10", "starting_structure": "a calculated one from the Materials Project", "slab": {"atoms": 196, "thickness_A": 28.4, "surface_cell": {"a": 9.37, "b": 9.37, "gamma": 90.0}}}, "ground_state": {"method": "r²SCAN+rVV10", "program": "dft", "energy_above_hull_meV_per_atom": 60, "magnetic_order": "antiferromagnetic"}, "notes_on_the_results": {"notes": ["As cut, the slab seems to have an electric field inside, from a polar cut or from charge that passes between its sides, and it wasn't relaxed. Another termination of this face needn't have one. Such a field tilts a slab's levels, and makes its energy depend on its thickness. So its figures are unreliable, and none is given as a value.", "The remaining notes are on the crystal's structure and ground state.", "The spins lie 9.4 Å or more apart and hardly couple, so they would be paramagnetic at all but the lowest temperatures."], "on_the_method": {"known_error": "None applies, since it gives no value."}}, "run_times": {"this_property": ["The learned potential PET-OMat, first guess at the structure, which DFT may not use (98 atoms): 25 s on 4 vCPUs (AMD EPYC).", "The learned potential PET-OMat, screening and relaxations of candidate slabs, 6 runs: from 7 s (at most 96 atoms) to 16 min (at most 200 atoms, 4 faces) on 16 vCPUs, summing to 52 min.", "r²SCAN+rVV10 single point, 17 runs (spin-polarised): from 31 s (98 atoms, 9 k-points, cell with vacuum) to 29 min (196 atoms, 24 k-points, cell with vacuum) on 16 vCPUs, summing to 2.1 h.", "r²SCAN+rVV10 single point, 2 runs (spin-polarised): 8.1 min (98 atoms, 216 k-points) and 24 min (294 atoms, 24 k-points, cell with vacuum) on 32 vCPUs (Intel Xeon).", "r²SCAN+rVV10 relaxation in a fixed cell, 7 runs (spin-polarised, cell with vacuum): from 2.0 min (98 atoms, 4 k-points, 8 steps) to 29 min (196 atoms, 12 k-points, 8 steps) on 16 vCPUs, summing to 76 min.", "HSE06 single point with band energies (98 atoms, 4 k-points, bands at 1 k-point, spin-polarised): 52 s on 32 vCPUs (Intel Xeon).", "r²SCAN+rVV10 single point with band energies (98 atoms, 8 k-points, bands at 1 k-point, spin-polarised): 27 s on 16 vCPUs (Intel Xeon).", "HSE06 single point (98 atoms, 9 k-points, spin-polarised, cell with vacuum): 7.4 min on 16 vCPUs (AMD EPYC).", "Together these used 88 vCPU-hours.", "These runs were for 6 cuts of its faces together."]}}